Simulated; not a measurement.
{"formula": "BaF2", "space_group": "Fm-3m", "property": "the elastic constants, and the bulk, shear and Young's moduli", "method": {"name": "small strains, starting from the crystal as relaxed in PBE+D3", "program": "our DFT code", "run_in": "PBE+D3", "as_run": ["Our DFT code strained the relaxed crystal, in PBE+D3."], "in_general": "The cell is strained slightly along each independent direction, its atoms are relaxed, and the elastic constants are read from the stresses, in the ground state's own method and magnetic order. The moduli are Hill's means for a dense polycrystal at 0 K. They say how a perfect crystal gives at first, and nothing of when it yields or breaks. Our DFT code, VASP or ABINIT gives the forces and stresses, and our own scripts fit the constants to them. Outside our DFT code they also relax the atoms, and they correct VASP's stress for its cutoff."}, "notes": ["Our DFT code strained the relaxed crystal, in PBE+D3."], "values": {"bulk_modulus_in_GPa": 57, "shear_modulus_in_GPa": 24, "Young's_modulus_in_GPa": 64}, "structure": {"cell": {"a": 6.207}, "sites": [["Ba", "4a", 0, 0, 0], ["F", "8c", 0.25, 0.25, 0.25]], "relaxed_in": "PBE+D3", "starting_structure": "a measured one from the Crystallography Open Database"}, "notes_on_the_results": {"notes": ["Elastic constants in GPa (atoms relaxed under strains of about 1%): C₁₁ = 89.7, C₁₂ = 40.1, C₄₄ = 23.9.", "A polycrystal, by Hill's mean: bulk modulus 56.7 GPa, shear modulus 24.3 GPa, Young's modulus 63.7 GPa, Poisson's ratio 0.31."]}, "run_times": {"this_calculation": ["Our DFT code, PBE+D3 relaxation in a fixed cell for the elastic constants, 2 runs (3 atoms, 7×7×7 k-mesh, 3 steps): 9 to 12 s each on 4 vCPUs (Intel Xeon)."]}}